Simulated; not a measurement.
{"material": "Fm-3m ErSb(100) on I4/mcm CoSn₂(101)", "family": "joints between two conductors", "design": {"substrate": "CoSn2", "film": "ErSb", "fit": 1}, "method": "One abrupt interface between two stoichiometric slabs in vacuum, at 0 K, with the film strained to the substrate. Indices are on the axes of each space group's standard setting. Each crystal was relaxed beforehand in r²SCAN+rVV10 in VASP. The learned potential PET-MAD ranked its faces and endings, and with D3 chose the arrangement, and but for magnetic metals and some other magnets set the film's thinning and inner displacements and each slab's far face, which DFT holds as they are. r²SCAN+rVV10 in our DFT code (PAW, 480 eV, dipole correction) relaxed up to 6 Å on each side of the interface, and the same atoms of each slab alone, for up to three pairs of endings. The values are those of the pair with the highest work of separation less the cost of its two cuts, which is the potential's less what the bare slabs gain in DFT.", "check_against_measurements": {"summary": "The works were compared with published values for 30 pairs. The 6 pairs of solid elements, whose values rest on estimated surface energies, were 0.27 J/m² off (root mean square), but the 24 of a metal on a carbide, nitride or boride, mostly measured as liquid drops and then raised by 28% (the median by which the solid metals' calculated surface energies exceed their liquids' measured surface tensions), were 1.3 J/m² too high on average, and their differences hardly beat predicting none (1.15 against 1.26 J/m²). The work functions of 41 faces, nearly all of elements, were 0.31 eV off, and 0.11 eV too low on average. Works between other compounds, and the distance, are unchecked. About a fifth of the library was added after this comparison: most of its magnets, ordered alloys and semimetals, every crystal of over 24 atoms, and those with Pr, Nd or a noble gas.", "properties": {"work of separation": {"bar": "missed, with an error in a change of 1.18 J/m², against a bar of 0.45 and 1.44 for predicting no change", "least_change_taken_as_resolved": "1.45 J/m²"}, "contact potential": {"bar": "missed, with an error in a change of 0.41 eV, against a bar of 0.30 and 0.82 for predicting no change", "least_change_taken_as_resolved": "0.45 eV"}}}, "known_limit": "Where our DFT code holds a lanthanide's 4f shell in the core, it uses pslibrary's PAW files with an added f projector. That projector was set by agreement with VASP, so a repeat in VASP isn't wholly independent.", "warnings": ["The 4f electrons of Er are held in the core, as for a trivalent atom, by pslibrary's PAW files with an added f projector that was set by agreement with VASP.", "Nothing tests how far the two crystals would react in time, or whether this interface could be grown. Other faces, endings or oxygen contents can give very different values."], "caution": "Some of these results are doubtful; see the notes after them.", "substrate": {"formula": "CoSn2", "space_group": "I4/mcm", "lattice_lengths_A": [6.29, 6.29, 5.416], "face": "(101)", "cells_in_the_ending": 1, "outer_planes_before_relaxing": "Sn, Co at 0.3 Å, Sn at 0.7 Å, Sn at 2.1 Å", "on_the_relaxed_bare_face": "each element's outermost atom lies at a depth of 0.0 Å for Sn and 0.5 Å for Co", "bare_work_function_eV": 4.43}, "film": {"formula": "ErSb", "space_group": "Fm-3m", "lattice_lengths_A": [6.12, 6.12, 6.12], "face": "(100)", "cells_in_the_ending": 1, "outer_planes_before_relaxing": "ErSb, ErSb at 3.1 Å", "on_the_relaxed_bare_face": "each element's outermost atom lies at a depth of 0.0 Å for Sb and 0.3 Å for Er", "note": "The lattice lengths are the unstrained crystal's, and the bare levels the strained film's.", "bare_work_function_eV": 4.17}, "fit": "6 cells of ErSb(100) on 4 of CoSn₂(101), with [011] along [10-1], in 104.4 Å² and 120 atoms; the film is strained by −3.1% and −4.1% in the plane and +0.5% along its normal", "values": {"work_of_separation_J_per_m2": 0.91, "shortest_distance_across_A": 2.65, "contact_potential_eV": -0.25}, "standard_errors": {}, "definitions": {"work_of_separation_J_per_m2": "The energy to part the interface into two relaxed slabs, with the film still strained.", "shortest_distance_across_A": "The shortest distance between an atom of the substrate and one of the film.", "contact_potential_eV": "The film's work function less the substrate's, on the bare faces that join."}, "search": ["the learned potential PET-MAD, with D3's dispersion, relaxed 32 placings, and has a work of separation of 1.00 J/m² for this one", "CoSn₂ ends, before relaxing and in one cell of its face, in Sn, Co at 0.3 Å, Sn at 0.7 Å, Sn at 2.1 Å", "ErSb ends, before relaxing and in one cell of its face, in ErSb, ErSb at 3.1 Å", "the potential has no spin, and was given Y in place of Er"], "other_endings": [], "bonding": "shortest distance across 2.65 Å (Sb–Co, the film's atom first); contacts within 1.17 times their covalent radii and 0.7 Å of both atoms' shortest: Sb–Co 3.8 per nm² at 2.65–2.84 Å, Er–Sn 8.6 per nm² at 2.98–3.72 Å, Sb–Sn 1.9 per nm² at 3.14–3.23 Å, Er–Co 1.0 per nm² at 3.51 Å", "structure": {"cell_A": [[6.615, 5.013, 0.0], [-7.598, 10.026, 0.0], [0.0, 0.0, 36.0]], "symbols": "Sn Co Sn Sn Co Sn Sn Co Sn Sn Co Sn Sn Co Sn Sn Co Sn Sn Co Sn Sn Co Sn Sn Co Sn Sn Co Sn Sn Co Sn Sn Co Sn Sn Co Sn Sn Co Sn Sn Co Sn Sn Co Sn Sn Co Sn Sn Co Sn Sn Co Sn Sn Co Sn Sn Co Sn Sn Co Sn Sn Co Sn Sn Co Sn Er Sb Er Sb Er Sb Er Sb Er Sb Er Sb Er Sb Er Sb Er Sb Er Sb Er Sb Er Sb Er Sb Er Sb Er Sb Er Sb Er Sb Er Sb Er Sb Er Sb Er Sb Er Sb Er Sb Er Sb", "substrate_atoms": 72, "positions_from_the_learned_potential_A": [[-0.02, 5.58, 6.58], [-2.61, 5.84, 7.13], [-1.5, 8.3, 7.06], [1.18, 7.56, 8.56], [2.51, 9.81, 9.04], [-1.47, 5.44, 9.34], [-1.48, 8.08, 10.63], [1.12, 8.74, 11.03], [1.07, 6.08, 11.33], [-1.62, 5.34, 12.72], [-0.26, 7.68, 13.05], [2.33, 8.34, 13.4], [0.95, 5.96, 14.71], [-1.69, 6.64, 15.05], [-0.37, 8.92, 15.49], [2.22, 8.18, 16.89], [-3.18, 5.58, 17.12], [-0.56, 6.12, 17.27], [1.39, 10.6, 6.58], [-1.21, 10.85, 7.13], [-0.1, 13.31, 7.06], [-4.03, 7.56, 8.56], [-2.7, 9.81, 9.04], [-0.06, 10.45, 9.34], [-0.07, 13.09, 10.63], [-4.09, 8.74, 11.03], [-4.14, 6.08, 11.33], [-0.21, 10.35, 12.7], [-5.48, 7.67, 13.03], [-2.88, 8.35, 13.38], [-4.25, 5.96, 14.69], [-0.3, 11.63, 15.0], [-5.51, 8.9, 15.43], [-2.98, 8.22, 16.85], [-1.8, 10.68, 17.12], [0.85, 11.09, 17.23], [-3.82, 10.6, 6.58], [-6.41, 10.85, 7.13], [2.3, 3.28, 7.06], [-2.62, 12.57, 8.56], [6.31, 4.8, 9.04], [-5.27, 10.45, 9.34], [2.32, 3.07, 10.63], [4.92, 3.73, 11.03], [-2.73, 11.09, 11.33], [-5.42, 10.34, 12.68], [3.52, 2.68, 13.03], [-1.47, 13.37, 13.38], [-2.86, 10.97, 14.67], [-5.51, 11.6, 14.95], [3.4, 3.91, 15.48], [-1.6, 13.24, 16.77], [-6.87, 10.45, 17.1], [-4.34, 11.26, 17.26], [5.18, 5.58, 6.58], [2.59, 5.84, 7.13], [3.7, 8.3, 7.06], [-0.23, 2.55, 8.56], [1.1, 4.8, 9.04], [3.74, 5.44, 9.34], [3.73, 8.08, 10.63], [-0.29, 3.73, 11.03], [-0.34, 1.07, 11.33], [3.59, 5.34, 12.72], [-1.69, 2.68, 13.06], [0.91, 3.34, 13.39], [-0.46, 0.94, 14.71], [3.53, 6.61, 15.06], [-1.78, 3.88, 15.53], [0.82, 3.13, 16.96], [2.05, 5.55, 17.13], [4.71, 6.13, 17.37], [-3.25, 5.87, 29.09], [0.45, 11.3, 29.42], [0.45, 11.3, 26.18], [-3.25, 5.87, 26.08], [-3.23, 5.87, 22.95], [0.46, 11.33, 23.16], [0.46, 11.3, 20.2], [-3.21, 5.86, 19.78], [-0.72, 2.53, 29.09], [2.98, 7.96, 29.42], [2.98, 7.96, 26.18], [-0.71, 2.53, 26.08], [-0.71, 2.53, 23.03], [2.98, 7.96, 23.08], [2.96, 7.94, 20.0], [-0.73, 2.63, 19.95], [-5.78, 9.21, 29.09], [5.51, 4.62, 29.42], [5.51, 4.62, 26.18], [-5.78, 9.22, 26.08], [-5.78, 9.24, 22.95], [5.51, 4.61, 23.06], [5.59, 4.66, 20.02], [-5.79, 9.18, 19.33], [0.06, 8.38, 29.09], [-2.86, 8.8, 29.42], [-2.86, 8.8, 26.18], [0.06, 8.38, 26.08], [0.06, 8.39, 22.98], [-2.87, 8.8, 23.07], [-2.85, 8.82, 20.02], [0.06, 8.41, 19.83], [2.59, 5.04, 29.09], [-0.33, 5.46, 29.42], [-0.33, 5.45, 26.18], [2.59, 5.04, 26.08], [2.6, 5.05, 22.94], [-0.32, 5.47, 23.17], [-0.26, 5.49, 20.19], [2.62, 4.98, 19.69], [-2.47, 11.72, 29.09], [2.21, 2.11, 29.42], [2.21, 2.11, 26.18], [-2.47, 11.72, 26.08], [-2.46, 11.71, 22.93], [2.22, 2.12, 23.08], [2.16, 2.07, 20.04], [-2.42, 11.74, 19.66]], "relaxed_positions_A": [[-0.02, 5.58, 6.58], [-2.61, 5.84, 7.13], [-1.5, 8.3, 7.06], [1.18, 7.56, 8.56], [2.51, 9.81, 9.04], [-1.47, 5.44, 9.34], [-1.48, 8.08, 10.63], [1.12, 8.74, 11.03], [1.07, 6.08, 11.33], [-1.6, 5.34, 12.75], [-0.25, 7.68, 13.07], [2.35, 8.34, 13.42], [0.96, 5.97, 14.74], [-1.69, 6.64, 15.09], [-0.37, 8.91, 15.5], [2.26, 8.17, 16.94], [-3.14, 5.6, 17.22], [-0.53, 6.08, 17.31], [1.39, 10.6, 6.58], [-1.21, 10.85, 7.13], [-0.1, 13.31, 7.06], [-4.03, 7.56, 8.56], [-2.7, 9.81, 9.04], [-0.06, 10.45, 9.34], [-0.07, 13.09, 10.63], [-4.09, 8.74, 11.03], [-4.14, 6.08, 11.33], [-0.2, 10.34, 12.72], [-5.47, 7.67, 13.05], [-2.86, 8.34, 13.39], [-4.24, 5.96, 14.72], [-0.3, 11.62, 15.04], [-5.51, 8.89, 15.47], [-2.97, 8.21, 16.89], [-1.84, 10.69, 17.19], [0.86, 11.02, 17.27], [-3.82, 10.6, 6.58], [-6.41, 10.85, 7.13], [2.3, 3.28, 7.06], [-2.62, 12.57, 8.56], [6.31, 4.8, 9.04], [-5.27, 10.45, 9.34], [2.32, 3.07, 10.63], [4.92, 3.73, 11.03], [-2.73, 11.09, 11.33], [-5.42, 10.34, 12.71], [3.53, 2.68, 13.05], [-1.46, 13.36, 13.39], [-2.86, 10.98, 14.7], [-5.5, 11.62, 15.0], [3.41, 3.91, 15.5], [-1.56, 13.21, 16.81], [-6.85, 10.44, 17.17], [-4.37, 11.13, 17.31], [5.18, 5.58, 6.58], [2.59, 5.84, 7.13], [3.7, 8.3, 7.06], [-0.23, 2.55, 8.56], [1.1, 4.8, 9.04], [3.74, 5.44, 9.34], [3.73, 8.08, 10.63], [-0.29, 3.73, 11.03], [-0.34, 1.07, 11.33], [3.6, 5.34, 12.74], [-1.68, 2.68, 13.08], [0.92, 3.34, 13.41], [-0.45, 0.95, 14.75], [3.54, 6.62, 15.12], [-1.76, 3.89, 15.55], [0.87, 3.12, 16.98], [2.1, 5.56, 17.24], [4.7, 6.02, 17.4], [-3.28, 5.88, 29.08], [0.42, 11.31, 29.42], [0.42, 11.31, 26.18], [-3.28, 5.88, 26.07], [-3.27, 5.88, 22.98], [0.42, 11.32, 23.14], [0.41, 11.28, 20.2], [-3.26, 5.87, 19.85], [-0.75, 2.54, 29.08], [2.95, 7.97, 29.42], [2.95, 7.97, 26.18], [-0.74, 2.54, 26.07], [-0.75, 2.53, 23.04], [2.95, 7.97, 23.09], [2.94, 7.97, 20.04], [-0.77, 2.6, 19.96], [-5.81, 9.22, 29.08], [5.48, 4.63, 29.42], [5.48, 4.62, 26.18], [-5.81, 9.22, 26.07], [-5.81, 9.23, 23.01], [5.49, 4.61, 23.07], [5.53, 4.65, 20.06], [-5.83, 9.18, 19.5], [0.03, 8.38, 29.08], [-2.89, 8.8, 29.42], [-2.89, 8.8, 26.18], [0.03, 8.39, 26.07], [0.03, 8.38, 23.02], [-2.9, 8.8, 23.05], [-2.87, 8.81, 20.01], [0.03, 8.38, 19.9], [2.56, 5.04, 29.08], [-0.36, 5.46, 29.42], [-0.36, 5.46, 26.18], [2.56, 5.04, 26.07], [2.57, 5.05, 22.98], [-0.35, 5.46, 23.16], [-0.32, 5.48, 20.22], [2.57, 5.02, 19.8], [-2.5, 11.73, 29.08], [2.18, 2.12, 29.42], [2.18, 2.12, 26.18], [-2.5, 11.73, 26.07], [-2.5, 11.71, 23.0], [2.18, 2.12, 23.06], [2.12, 2.1, 20.05], [-2.47, 11.74, 19.74]], "largest_force_eV_per_A": 0.04}, "notes_on_the_results": {"warnings": ["ErSb has few states at its Fermi level, which its faces, strain or doping can therefore move, and it's calculated without spin–orbit coupling."]}, "run_times": ["structure search with the learned potential PET-MAD and D3 (120 atoms): 100 s on 16 vCPUs (Intel Xeon).", "r²SCAN+rVV10 relaxation of a slab in our DFT code, 3 runs (48 to 120 atoms): 78 to 367 s each on 16 vCPUs (AMD EPYC, Intel Xeon).", "r²SCAN+rVV10 single point of a slab in our DFT code, 2 runs (72 to 120 atoms): 255 to 498 s each on 60 vCPUs (AMD EPYC, Intel Xeon).", "r²SCAN+rVV10 single point of a slab in our DFT code (48 atoms): 178 s on 16 vCPUs (AMD EPYC)."]}